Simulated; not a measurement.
{"formula": "K2RhS2", "space_group": "Immm", "property": "orbital make-up of the electronic states", "method": {"name": "r²SCAN, with Löwdin's projections of the states", "program": "our DFT code", "known_error": "In our tests on 61 crystals, our DFT code and VASP agreed within 0.05 eV on a centre and 1 point on a share nine times in ten, but another choice of orbitals often changes a share by 10 to 60% of itself, and typically moves a centre by 0.1 eV, or by 0.3 for an early metal's d and 0.7 for a metal's p."}, "notes": ["Our DFT code projects the states on free atoms' orbitals, made orthogonal by Löwdin's method, and our own script averages over energy, so counts and shares are approximate.", "A shell's centre is the mean energy of the middle 80% of its filled states, over all its element's atoms, and its marks are the means around their 10% and 90% points. Its count includes its share of the bonds, so a formally empty shell has one too.", "Energies are from the valence-band top, and states are counted down to −12 eV, or −17 for K 3p and S 3p. A shell may have gaps between its marks, so its centre is a mean and needn't be a level. Weight in a distant band can pull a mark far out, and the centre too.", "The shares of the highest filled and the lowest empty state are means over any states that are degenerate with them. Those within 0.3 eV can differ, since a flatter band nearby can outweigh that state.", "The rest of the states lies in shells that aren't named, such as most elements' outer s, or in no orbital, as between the atoms. Most metals' empty p shells aren't projected on, so their neighbours' counts and shares take in part of that weight.", "The remaining notes are on the crystal's structure and ground state.", "r²SCAN can choose the wrong magnetic order, or give one to a crystal that really has none."], "caution": "The crystal's structure or ground state is in some doubt; see the notes after the results.", "structure": {"cell": {"a": 3.606, "b": 7.151, "c": 9.35}, "sites": [["K", "4i", 0, 0, 0.3125], ["Rh", "2b", 0, 0.5, 0.5], ["S", "4g", 0, 0.2111, 0]], "relaxed_in": "r²SCAN", "starting_structure": "a calculated one from the Alexandria database"}, "values": {"filled_shells": {"K 3p": {"electrons_per_atom": 6.0, "centre_eV": -14.14, "lower_mark_eV": -14.4, "upper_mark_eV": -13.9}, "Rh 4d": {"electrons_per_atom": 8.0, "centre_eV": -1.82, "lower_mark_eV": -4.4, "upper_mark_eV": -0.3}, "S 3p": {"electrons_per_atom": 4.9, "centre_eV": -2.8, "lower_mark_eV": -4.7, "upper_mark_eV": -0.7}}, "shares_within_0.3_eV_of_the_valence_band_top_percent": {"Rh 4d": 59, "S 3p": 37, "the rest": 5}, "shares_within_0.3_eV_of_the_conduction_band_bottom_percent": {"Rh 4d": 59, "S 3p": 35, "the rest": 6}, "shares_of_the_highest_filled_state_percent": {"Rh 4d": 58, "S 3p": 38, "the rest": 4}, "shares_of_the_lowest_empty_state_percent": {"Rh 4d": 58, "S 3p": 31, "the rest": 10}}, "ground_state": {"method": "r²SCAN", "program": "our DFT code", "energy_above_hull_meV_per_atom": 30, "magnetic_order": "antiferromagnetic"}, "notes_on_the_results": {"notes": ["The highest energy at which K 3p holds most of the states is −13.93 eV, and the next band begins 0.45 eV above that.", "The remaining notes are on the crystal's structure and ground state.", "In its magnetic order, a distortion strains the crystal by up to 0.3% and shifts atoms by up to 0.01 Å, which is averaged out in the structure that is given.", "Calculated moments can open a gap as narrow as this crystal's in one that is really a metal, as r²SCAN's do in TaSe₂, though a real gap may also be wider.", "The ground state leaves out spin–orbit coupling, which is strong on Rh, and can change or remove the moments, and with them the order and any gap."]}, "run_times": {"this_property": ["Our DFT code, r²SCAN single point with density of states (20 atoms, 60 k-points, 378-point k-mesh for the density of states, spin-polarised): 91 s on 16 vCPUs (AMD EPYC)."]}}